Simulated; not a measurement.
{"formula": "ScTiS3", "space_group": "C2/m", "property": "Bader charges", "method": {"name": "r²SCAN, with Bader's analysis of the density", "program": "our DFT code", "known_error": "In our tests on over 100 crystals, our DFT code's and VASP's mean charges of an element differed by 0.01 e in the median, and by about 0.3 e at most, in perchlorates, where our DFT code's match a calculation with all the electrons."}, "notes": ["A Bader charge is not an oxidation state: in a salt it's usually smaller, and in an alloy it also counts how the atoms share the space.", "Our own script averages the atoms' charges, and gives any maximum of the density on a bond between two like atoms of a non-metal or metalloid to those atoms.", "Electrons between the atoms, as in an electride, count as an atom's unless the density has a maximum there.", "The remaining notes are on the crystal's structure and ground state.", "Without a U, r²SCAN can turn an insulating sulfide or selenide with moments into a metal, as r²SCAN did GaV₄S₈ in our tests, though most such metals had no gap in HSE06 either.", "r²SCAN can give a metal moments that are too large, or that the real one lacks, and can choose the wrong order."], "values": {"mean_charges_e": {"Sc": 1.83, "Ti": 1.76, "S": -1.2}, "mean_basin_volumes_Å3": {"Sc": 9.9, "Ti": 9.5, "S": 26.1}}, "structure": {"cell": {"a": 6.161, "b": 10.901, "c": 6.162, "beta": 108.99}, "sites": [["Sc", "4g", 0, 0.1638, 0], ["Ti", "4h", 0, 0.3449, 0.5], ["S", "4i", 0.2615, 0, 0.2535], ["S", "8j", 0.2447, 0.1761, 0.7372]], "relaxed_in": "r²SCAN", "starting_structure": "a calculated one from the Alexandria database"}, "ground_state": {"method": "r²SCAN", "program": "our DFT code", "energy_above_hull_meV_per_atom": 70, "magnetic_order": "antiferromagnetic"}, "run_times": {"this_property": ["Our DFT code, r²SCAN single point with Bader charges (20 atoms, 256 k-points, spin-polarised): 88 s on 16 vCPUs (AMD EPYC)."]}}